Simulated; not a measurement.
{"formula": "Ta3SnB2", "space_group": "P6_3/mmc", "property": "electric field gradients and quadrupole couplings", "method": {"name": "r²SCAN", "program": "dft", "known_error": "In our tests on 74 crystals, 83 quadrupole couplings of various elements lay typically 10% from the measured ones, and within 25% four times in five, though small ones can be far off."}, "notes": ["The gradients are for atoms at rest. Vzz is the tensor's principal value of largest size. A coupling is the size of eQVzz/h, for the isotope's tabulated quadrupole moment Q (Stone, IAEA, INDC(NDS)-0833, 2021). A site's number counts its element's sites in the structure's order.", "Spin–orbit coupling is left out, which can move the gradients at and beside Ta and Sn. In our tests it moved some heavy elements' by next to nothing, and Bi's in Bi₂Se₃ by over half.", "The remaining notes are on the crystal's structure and ground state.", "r²SCAN puts grey tin, the reference for Sn, about 0.1 eV per atom too far below white tin, the metal (against the real difference in Mehl et al., arXiv:2010.07168). So a metal's formation energy can be about 0.1 eV too high for each Sn atom, as our fit to measured intermetallics also finds, with a wide scatter. That changes its energy above the hull only where elemental Sn is a competing phase."], "caution": "Some of these results are doubtful; see the notes after them.", "values": {"sites": {"Ta1": {"Vzz_1e21_V_per_m2": -4.47, "asymmetry": 0.0, "isotope": "181Ta", "quadrupole_coupling_size_MHz": 343, "highest_NQR_line_MHz": 73.5}, "Ta2": {"Vzz_1e21_V_per_m2": 11.0, "asymmetry": 0.0, "isotope": "181Ta", "quadrupole_coupling_size_MHz": 844, "highest_NQR_line_MHz": 181}, "Sn": {"Vzz_1e21_V_per_m2": -24.0, "asymmetry": 0.0}, "B": {"Vzz_1e21_V_per_m2": 0.13, "asymmetry": 0.0, "Vzz_axis": "along c", "isotope": "11B", "quadrupole_coupling_size_MHz": 0.132, "highest_NQR_line_MHz": 0.066}}}, "structure": {"cell": {"a": 3.276, "c": 19.1}, "sites": [["Ta", "2a", 0, 0, 0], ["Ta", "4f", "1/3", "2/3", 0.1309], ["Sn", "2b", 0, 0, 0.25], ["B", "4f", "1/3", "2/3", 0.5697]], "relaxed_in": "r²SCAN", "starting_structure": "a calculated one from the Open Quantum Materials Database"}, "ground_state": {"method": "r²SCAN", "program": "dft", "energy_above_hull_meV_per_atom": 79, "magnetic_order": "none"}, "notes_on_the_results": {"notes": ["By Löwdin's projections, B's p orbital along the axis of Vzz holds 0.91 electrons, and the two across it 0.91 each on average. These counts move charge from anions to cations, so they compare only between sites with like neighbours, and to about 0.03 electron. In our tests an imbalance of under 0.2 electron followed the gradient poorly.", "At Ta1, Ta2 and Sn, a coarser mesh of k-points may change the gradient by up to a quarter, or by 0.04 × 10²¹ V/m² where it is small."]}, "run_times": {"this_property": ["r²SCAN single point with electric field gradients (12 atoms, 1,444 k-points): 6 s on 16 vCPUs (AMD EPYC).", "r²SCAN single point with electric field gradients (12 atoms, 675 k-points): 11 s on 4 vCPUs (AMD EPYC).", "r²SCAN single point (12 atoms, 675 k-points): 15 s on 4 vCPUs (AMD EPYC).", "Together these used 3.3 vCPU-minutes."]}}